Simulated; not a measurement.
{"formula": "ScPdPtIn", "space_group": "F-43m", "property": "relaxed structure and formation energy", "method": {"name": "r²SCAN", "program": "our DFT code", "known_error": "On alloys and other crystals with few anions or none in our tests, it missed measured formation enthalpies by 0.05 eV per atom and volumes by 1.5% on average. Its competing phases and elements may have used one too. Put on one zero, their energies agreed within 0.13 meV per atom in nine of ten, but about one magnetic run in fifty ended in another state."}, "notes": ["A learned potential took the relaxation's first steps, and DFT finished it. No distortion of lower symmetry was looked for, except any that an order of spins or orbitals brings, so the crystal may be unstable against one.", "The values with spin–orbit coupling rest on a further run, with no atom moved. All the others leave it out. In our tests on six compounds, our DFT code and VASP differed by 0.01 eV per atom on average in the coupling's effect on the formation energy.", "The hull is built from a list of measured and predicted phases of these elements, in the same method. Most of those were relaxed by a learned potential and then loosely by DFT, which in a few left the potential's cell as it was.", "In our tests the cohesive energies of 22 transition metals missed by 0.4 eV per atom on average, and a compound carries its elements' errors in proportion.", "The states at the Fermi level are averaged over about 0.1 eV.", "Our list of phases has no other structure of this formula, so none was compared."], "values": {"formation_energy_eV_per_atom": -0.978, "energy_above_hull_meV_per_atom": 0, "cohesive_energy_eV_per_atom": 5.03, "band_gap_eV": 0.0, "states_at_fermi_level_per_eV_per_atom": 0.45, "unenhanced_sommerfeld_coefficient_mJ_per_K2_per_mol_of_atoms": 1.06, "density_g_per_cm3": 10.98, "volume_Å3_per_atom": 17.45, "magnetic_order": "none", "formation_energy_with_spin_orbit_eV_per_atom": -0.96, "band_gap_with_spin_orbit_eV": 0.0, "states_at_fermi_level_with_spin_orbit_per_eV_per_atom": 0.46, "dimensions_of_bonding": 3, "is_polar": false, "nearest_neighbours_Å": {"Pd–In": 2.83, "Sc–Pd": 2.83, "Sc–Pt": 2.83}, "neighbours": {"Sc": "4 Pd at 2.83 Å, 4 Pt at 2.83 Å and 6 In at 3.27 Å", "Pd": "4 Sc at 2.83 Å, 4 In at 2.83 Å and 6 Pt at 3.27 Å", "Pt": "4 Sc at 2.83 Å, 4 In at 2.83 Å and 6 Pd at 3.27 Å", "In": "4 Pd at 2.83 Å, 4 Pt at 2.83 Å and 6 Sc at 3.27 Å"}, "lowest_mixture_of_other_formulas": [{"formula": "Sc2Pt3In", "space_group": "P-3m1", "share_of_atoms": 0.5, "formation_energy_eV_per_atom": -1.127, "structure_is_from": "our own calculations"}, {"formula": "ScPd4In3", "space_group": "I4/mmm", "share_of_atoms": 0.333, "formation_energy_eV_per_atom": -0.732, "structure_is_from": "Alexandria"}, {"formula": "ScPd2In", "space_group": "Fm-3m", "share_of_atoms": 0.167, "formation_energy_eV_per_atom": -0.882, "structure_is_from": "the Materials Project"}], "energy_above_that_mixture_meV_per_atom": -24}, "structure": {"cell": {"a": 6.535}, "sites": [["Sc", "4a", 0, 0, 0], ["Pd", "4c", 0.25, 0.25, 0.25], ["Pt", "4d", 0.75, 0.75, 0.75], ["In", "4b", 0.5, 0.5, 0.5]], "relaxed_in": "r²SCAN", "before_relaxation": {"source": "a calculated one from the Open Quantum Materials Database", "space_group": "F-43m", "cell": {"a": 6.58}, "sites": [["Sc", "4a", 0, 0, 0], ["Pd", "4c", 0.25, 0.25, 0.25], ["Pt", "4d", 0.75, 0.75, 0.75], ["In", "4b", 0.5, 0.5, 0.5]]}}, "notes_on_the_results": {"notes": ["The formation energy is relative to hcp Sc (ferromagnetic in r²SCAN, unlike the real metal; the moments lower it by about 40 meV per atom), fcc Pd (ferromagnetic in r²SCAN, unlike the real metal; the moments lower it by about 10 meV per atom), fcc Pt and tetragonal In.", "The relaxed crystal is itself among the listed phases, one from Alexandria.", "No lower state came from starting with parallel or opposed spins."]}, "run_times": {"relaxation_and_ground_state": ["The learned potential PET-MAD, first guess at the structure, which DFT may not use (4 atoms): 9 s on 4 vCPUs (Intel Xeon).", "Our DFT code, r²SCAN single point, 7 runs: from 6 s (4 atoms, 8×8×8 k-mesh, light settings) to 28 s (8 atoms, 256 k-points, spin-polarised, light settings) on 4 vCPUs (AMD EPYC), summing to 86 s.", "Our DFT code, r²SCAN relaxation, 2 runs (4 atoms, 4 steps): 8 s (8×8×8 k-mesh) and 24 s (15×15×15 k-mesh) on 4 vCPUs (AMD EPYC).", "Our DFT code, r²SCAN single point with band energies (4 atoms, 9×9×9 k-mesh, bands at 108 k-points): 11 s on 4 vCPUs (AMD EPYC).", "Our DFT code, r²SCAN single point with density of states (4 atoms, 2,000 k-points): 11 s on 4 vCPUs (AMD EPYC).", "Our DFT code, r²SCAN+SOC single point with density of states (4 atoms, 2,000 k-points): 10 s on 16 vCPUs (AMD EPYC).", "Together these used 13 vCPU-minutes."]}}